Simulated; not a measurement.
{"material": "amorphous Hf₇₆Si₁₇Al₇ oxide", "nominal_atomic_percent": {"Al": 2.36, "Hf": 25.63, "O": 66.27, "Si": 5.73}, "how_its_cells_were_made": "The learned potential PET-MAD-S 1.6 cooled 6 melts of about 101 atoms (starting temperature 4200 to 4400 K) at 92 to 97 K/ps, with its pressure corrected to DFT's, to 45% of their starting temperature, and then to 300 K in a few ps. VASP, in r²SCAN+rVV10 without spin, then relaxed each glass's atoms and volume at 0 K. Springs kept the hot anions from pairing. So fast a quench leaves more disorder than a real glass has, and the composition may really crystallise or unmix.", "cells": 6, "density": {"method": "The volume that VASP's r²SCAN+rVV10 gave after the learned potential's quench.", "known_error": "It was 4% from the measured density (root mean square) in 45 oxide glasses and dense films.", "g_per_cm3": 7.81}, "thermal_conductivity": {"method": "Calculated by the harmonic theory of Allen and Feldman, in r²SCAN+rVV10 without spin, by our plane-wave PAW DFT code. That relaxed each cell's atoms again at its volume, to 0.003 eV/Å, and found its force constants by perturbation theory, at 500 eV and Γ. They were interpolated to 4×4×4 wavevectors, with the long-ranged forces of the Born charges. A mode's diffusivity sums its couplings to the others by the heat flux, and we gave that sum's delta function a Gaussian's standard deviation of 1.2 meV, which is four spacings of the lower half of the modes. The modes have Bose–Einstein statistics, and the structure is frozen at every temperature. Anharmonicity, the long free paths of sound waves, any electrons' heat and a film's interfaces are left out.", "known_error": "It usually reads low, and it failed its check on films. For about 55 bulk oxide glasses at room temperature, it gave a median 0.8 of the measured value, and 0.65 to 1.1 for eight in ten. About a quarter of those were measured as diffusivities, which we multiplied by our own heat capacities. For 19 oxide and nitride films the median was 0.8 too, but that range was 0.5 to 1.6, and it predicted the changes between one laboratory's films no better than assuming none. In–Zn and In–Ga–Zn oxides read 0.45 to 0.75, and no oxide of Hf or Zr could be checked. Other temperatures are nearly unchecked, and the cold values can be much lower still, as Si₃N₄'s was at 100 K.", "numerical_tests": "In tests on three to fourteen oxide cells each, other k-points, a higher cutoff or HSE06 moved the value at 300 K by under 2%. Twice the atoms moved Al₂O₃'s by 2%, and SiO₂'s by −1 ± 8%. VASP's force constants, with our own sum, agreed within 3% in two cells.", "cautions": ["Some of these results are doubtful; see the notes after them."], "at_300_k_w_per_m_k": 0.749, "its_standard_error_over_the_cells": 0.01, "by_cell_at_300_k_w_per_m_k": {"1": 0.727, "2": 0.781, "3": 0.694, "4": 0.776, "5": 0.735, "6": 0.783}, "thermal_diffusivity_at_300_k_mm2_per_s": 0.312, "by_temperature_w_per_m_k": {"100 K": 0.37, "150 K": 0.508, "200 K": 0.613, "250 K": 0.692, "300 K": 0.749, "400 K": 0.823, "500 K": 0.866, "600 K": 0.892}, "notes_on_the_results": {"cautions": ["In cells 4 and 6, some interpolated modes away from Γ are imaginary, and are left out."]}}, "minimum_thermal_conductivity": {"method": "Cahill and Pohl's formula, for comparison, with the speeds of sound from Voigt's averages of VASP's r²SCAN+rVV10 elastic constants. For those a learned potential proposed how the ions follow a strain.", "known_error": "For about 75 oxides and nitrides, the value at 300 K was a median 1.0 times the measured one, and 0.7 to 1.6 for eight in ten. Such cells' Young's moduli average about a fifth under the measured ones, so the speeds are probably a tenth low.", "longitudinal_and_transverse_speeds_km_per_s": [4.77, 2.53], "at_300_k_w_per_m_k": 0.92, "at_high_temperature_w_per_m_k": 1.0}, "thermodynamics": {"method": "Our harmonic sums over the same r²SCAN+rVV10 modes of our DFT code, at constant volume.", "known_error": "They weren't checked against measurements. They leave out anharmonicity, expansion, the glass transition and the configurational entropy.", "heat_capacity_j_per_g_k": {"100 K": 0.126, "150 K": 0.189, "200 K": 0.239, "250 K": 0.278, "300 K": 0.307, "400 K": 0.347, "500 K": 0.37, "600 K": 0.385}, "vibrational_entropy_at_300_k_j_per_k_and_mole_of_atoms": 19.0, "zero_point_energy_mev_per_atom": 75.2}, "vibrations": {"method": "Our sums over the same harmonic r²SCAN+rVV10 modes and Allen–Feldman diffusivities of our DFT code, with the cells pooled. A participation ratio is 1 where all atoms share a mode's energy equally.", "known_error": "They weren't checked against measurements. In four cells of various glasses, VASP's wavenumbers agreed within about 5 cm⁻¹ (root mean square). So small a cell describes the lowest band poorly, and overstates a localised mode's participation ratio.", "columns": ["per cent of the modes", "their mean diffusivity in mm²/s", "per cent of the conductivity at 300 K", "their mean participation ratio at Γ", "per cent of the infrared intensity at Γ, by the Born charges of every cell"], "by_wavenumber_per_cm": {"0 to 100": [9.3, 0.535, 21.8, 0.22, 0.7], "100 to 200": [17.7, 0.338, 25.5, 0.29, 3.9], "200 to 300": [14.4, 0.255, 14.5, 0.35, 11.8], "300 to 400": [13.0, 0.27, 12.4, 0.35, 19.8], "400 to 500": [12.5, 0.274, 10.5, 0.32, 17.5], "500 to 600": [11.8, 0.26, 7.9, 0.29, 14.2], "600 to 700": [6.9, 0.298, 4.3, 0.24, 8.8], "700 to 800": [5.3, 0.211, 1.9, 0.17, 5.7], "800 to 900": [3.8, 0.141, 0.7, 0.09, 6.1], "900 to 1000": [3.2, 0.1, 0.3, 0.08, 5.8], "1000 to 1100": [1.8, 0.11, 0.1, 0.04, 4.6], "1100 to 1200": [0.3, 0.076, 0.0, 0.03, 1.1]}}, "dielectric_response": {"method": "Perturbation theory in r²SCAN+rVV10 by our DFT code, on a shifted 2×2×2 mesh, with the ions' part from the harmonic modes at Γ. One soft mode can dominate that part in a cell, so these are medians over every cell.", "known_error": "These weren't themselves checked against measurements. In 356 oxide cells both constants were a median 2% above those of a method in VASP, whose static constant erred by about 25% against measured oxides. That one was 1.6 to 1.8 times too high for five of nine films with much La or Zr, and only 0.4 to 0.6 of the four highest measured constants, those of Nb₂O₅, SrTa₂O₆, LaLuO₃ and a bismuth borate.", "electronic_dielectric_constant": 3.86, "static_dielectric_constant": 16.0, "mean_born_charges_e": {"Al": 2.97, "Hf": 4.87, "O": -2.3, "Si": 3.54}}, "run_times": ["r²SCAN+rVV10 relaxation, perturbation theory with a field and Allen–Feldman sums in our DFT code, 6 runs (100 to 101 atoms): 726 to 798 s each on 16 vCPUs (AMD EPYC)."]}